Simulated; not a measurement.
{"formula": "Ta3FeN", "space_group": "Cmcm", "property": "relaxed structure and formation energy", "method": {"name": "r²SCAN", "program": "dft", "known_error": "On magnetic metals in our tests, it missed measured formation enthalpies by 0.08 eV per atom and volumes by 2% on average. Its competing phases and elements may have used any of our builds. Put on one zero, their energies agreed within 0.13 meV per atom in nine of ten, but about one magnetic run in fifty ended in another state."}, "notes": ["A learned potential took the relaxation's first steps, and DFT finished it. No distortion of lower symmetry was looked for, except any that an order of spins or orbitals brings, so the crystal may be unstable against one.", "The values with spin–orbit coupling rest on a further run, with no atom moved and the spins started along c. All the others leave it out.", "The hull is built from a list of measured and predicted phases of these elements, in the same method. Most of those were relaxed by a learned potential and then loosely by DFT, which in a few left the potential's cell as it was.", "In our tests the cohesive energies of 22 transition metals missed by 0.4 eV per atom on average, and a compound carries its elements' errors in proportion.", "The states at the Fermi level are averaged over about 0.1 eV.", "A label such as Ta1 counts that element's sites, in the structure's order.", "The formation energy is relative to bcc Ta, ferromagnetic bcc Fe and N₂ molecules.", "Our list of phases has no other structure of this formula, so none was compared.", "r²SCAN can give a metal moments that are too large, or that the real one lacks, and can choose the wrong order."], "structure": {"cell": {"a": 3.117, "b": 10.674, "c": 8.282}, "sites": [["Ta", "4c", 0, 0.0572, 0.25], ["Ta", "8f", 0, 0.3623, 0.0548], ["Fe", "4c", 0, 0.7445, 0.25], ["N", "4a", 0, 0, 0]], "relaxed_in": "r²SCAN", "before_relaxation": {"source": "a calculated one from the Alexandria database", "space_group": "Cmcm", "cell": {"a": 3.133, "b": 10.623, "c": 8.347}, "sites": [["Ta", "4c", 0, 0.0592, 0.25], ["Ta", "8f", 0, 0.363, 0.0565], ["Fe", "4c", 0, 0.7464, 0.25], ["N", "4a", 0, 0, 0]]}}, "values": {"formation_energy_eV_per_atom": -0.604, "energy_above_hull_meV_per_atom": 74, "cohesive_energy_eV_per_atom": 7.27, "band_gap_eV": 0.0, "states_at_fermi_level_per_eV_per_atom": 0.57, "unenhanced_sommerfeld_coefficient_mJ_per_K2_per_mol_of_atoms": 1.33, "density_g_per_cm3": 14.77, "volume_Å3_per_atom": 13.78, "magnetic_order": "antiferromagnetic", "kind_of_order_is_decided_in_this_method": true, "net_moment_μB_per_formula_unit": 0.0, "formation_energy_with_spin_orbit_eV_per_atom": -0.609, "band_gap_with_spin_orbit_eV": 0.0, "states_at_fermi_level_with_spin_orbit_per_eV_per_atom": 0.59, "dimensions_of_bonding": 3, "is_polar": false, "nearest_neighbours_Å": {"Ta–N": 2.16, "Ta–Fe": 2.53}, "neighbours": {"Ta1": "2 N at 2.16 Å (147° apart), 2 Fe at 2.53 Å and 10 Ta (4 at 3.06, 4 at 3.09 and 2 at 3.12 Å)", "Ta2": "2 N at 2.19 Å (91° apart), 3 Fe (2 at 2.57 and 1 at 2.77 Å) and 10 Ta at 3.00 to 3.23 Å", "Fe": "8 Ta (2 at 2.53, 4 at 2.57 and 2 at 2.77 Å)", "N": "6 Ta (2 at 2.16 and 4 at 2.19 Å) [NTa₆ octahedron]"}, "shortest_distances_of_other_pairs_Å": {"Fe–Fe": 3.12}, "lowest_mixture_of_other_formulas": [{"formula": "Ta4Fe2N", "space_group": "Fd-3m", "share_of_atoms": 0.7, "formation_energy_eV_per_atom": -0.526, "structure_is_from": "the Materials Project"}, {"formula": "Ta2N", "space_group": "P-31m", "share_of_atoms": 0.3, "formation_energy_eV_per_atom": -1.035, "structure_is_from": "the Materials Project"}], "energy_above_that_mixture_meV_per_atom": 74}, "run_times": {"relaxation_and_ground_state": ["The learned potential PET-OMat, first guess at the structure, which DFT may not use (10 atoms): 11 s on 4 vCPUs (AMD EPYC).", "r²SCAN single point, 4 runs (10 atoms): from 8 s (80 k-points, spin-polarised) to 30 s (288 k-points, spin-polarised, light settings) on 4 vCPUs (AMD EPYC), summing to 77 s.", "r²SCAN single point, 19 runs (spin-polarised): from 9 s (10 atoms, 480 k-points, light settings) to 62 s (40 atoms, 120 k-points, light settings) on 16 vCPUs (AMD EPYC), summing to 7.5 min.", "r²SCAN relaxation, 3 runs (spin-polarised): from 21 s (10 atoms, 288 k-points, 7 steps) to 31 s (20 atoms, 144 k-points, 5 steps) on 16 vCPUs (AMD EPYC), summing to 76 s.", "r²SCAN single point with band energies (20 atoms, 324 k-points, bands at 177 k-points, spin-polarised): 60 s on 16 vCPUs (AMD EPYC).", "r²SCAN single point with density of states (20 atoms, 72 k-points, 576-point k-mesh for the density of states, spin-polarised): 32 s on 16 vCPUs (AMD EPYC).", "r²SCAN+SOC single point with density of states (20 atoms, 72 k-points, 576-point k-mesh for the density of states): 1.7 min on 16 vCPUs (AMD EPYC).", "Together these used 3.3 vCPU-hours."]}}